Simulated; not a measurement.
{"formula": "Y4Rh2In5", "space_group": "P2/m", "property": "electric field gradients and quadrupole couplings", "method": {"name": "r²SCAN", "program": "dft", "known_error": "In our tests on 74 crystals, 83 quadrupole couplings of various elements lay typically 10% from the measured ones, and within 25% four times in five, though small ones can be far off."}, "notes": ["The gradients are for atoms at rest. Vzz is the tensor's principal value of largest size. A coupling is the size of eQVzz/h, for the isotope's tabulated quadrupole moment Q (Stone, IAEA, INDC(NDS)-0833, 2021). A site's number counts its element's sites in the structure's order.", "Spin–orbit coupling is left out, which can move the gradients at and beside In. In our tests it moved some heavy elements' by next to nothing, and Bi's in Bi₂Se₃ by over half."], "caution": "Some of these results are doubtful; see the notes after them.", "values": {"sites": {"Y1": {"Vzz_1e21_V_per_m2": -1.97, "asymmetry": 0.65}, "Y2": {"Vzz_1e21_V_per_m2": 3.51, "asymmetry": 0.13}, "Rh": {"Vzz_1e21_V_per_m2": 12.4, "asymmetry": 0.54}, "In1": {"Vzz_1e21_V_per_m2": -14.0, "asymmetry": 0.39, "Vzz_axis": "at 59° to its shortest bond (to In)", "isotope": "115In", "quadrupole_coupling_size_MHz": 261, "highest_NQR_line_MHz": 43.0}, "In2": {"Vzz_1e21_V_per_m2": -12.8, "asymmetry": 0.13, "Vzz_axis": "along a (towards a neighbouring Rh)", "isotope": "115In", "quadrupole_coupling_size_MHz": 239, "highest_NQR_line_MHz": 39.8}, "In3": {"Vzz_1e21_V_per_m2": -11.1, "asymmetry": 0.21, "Vzz_axis": "at 23° to its shortest bond (to Rh)", "isotope": "115In", "quadrupole_coupling_size_MHz": 207, "highest_NQR_line_MHz": 34.4}}}, "structure": {"cell": {"a": 7.684, "b": 3.6, "c": 9.604, "beta": 94.48}, "sites": [["Y", "2m", 0.2804, 0, 0.5554], ["Y", "2m", 0.3274, 0, 0.1477], ["Rh", "2n", 0.425, 0.5, 0.3578], ["In", "1b", 0, 0.5, 0], ["In", "2n", 0.0483, 0.5, 0.3224], ["In", "2n", 0.3215, 0.5, 0.8461]], "relaxed_in": "r²SCAN", "starting_structure": "a calculated one from the Alexandria database"}, "ground_state": {"method": "r²SCAN", "program": "dft", "energy_above_hull_meV_per_atom": 65, "magnetic_order": "none"}, "notes_on_the_results": {"notes": ["By Löwdin's projections, In1's p orbital along the axis of Vzz holds 0.85 electrons, and the two across it 0.64 each on average; In2's p orbital along the axis of Vzz holds 0.84 electrons, and the two across it 0.69 each on average; In3's p orbital along the axis of Vzz holds 0.83 electrons, and the two across it 0.69 each on average. These counts move charge from anions to cations, so they compare only between sites with like neighbours, and to about 0.03 electron. In our tests such counts followed large changes of a gradient, but not always those of about 10%.", "At Y1, Y2 and Rh, a coarser mesh of k-points may change the gradient by up to a quarter, or by 0.04 × 10²¹ V/m² where it is small."]}, "run_times": {"this_property": ["r²SCAN single point with electric field gradients, 2 runs (11 atoms): 6 s (320 k-points) and 11 s (720 k-points) on 16 vCPUs (AMD EPYC).", "r²SCAN single point (11 atoms, 320 k-points): 14 s on 16 vCPUs (AMD EPYC).", "Together these used 8.3 vCPU-minutes."]}}